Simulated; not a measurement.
{"formula": "BaSrF4", "space_group": "P4/mmm", "property": "effective masses", "method": {"name": "r²SCAN without spin–orbit coupling or phonons, as the bare bands' conductivity masses, averaged over each edge's carriers at 300 K", "program": "The DFT code and BoltzTraP2 26.3.1", "known_error": "We have no test on bands as narrow as its holes', whose masses depend strongly on the functional, and whose real carriers often hop as small polarons, while in our tests the electrons' masses of 12 semiconductors were 8% off HSE06's."}, "notes": ["A carrier's mass is the harmonic mean over directions.", "The distance to the next band is the least at one k-point, among the states within 0.1 eV of the edge.", "Coordinates of k are in the reciprocal axes of the conventional cell.", "The remaining notes are on the crystal's structure and ground state.", "The gap of a halide in r²SCAN is typically 25 to 35% too narrow, by our tests."], "caution": "Some of these results are doubtful; see the notes after them.", "values": {"electron_mass_mₑ": 0.6, "electron_masses_by_direction_mₑ": {"in the ab plane": 0.58, "along c": 0.66}, "electron_density_of_states_mass_mₑ": 0.59, "effective_density_of_conduction_states_at_300_K_per_cm3": 1.2e+19, "conduction_bottom_at": "Γ", "distance_to_the_next_conduction_band_eV": 0.97, "hole_mass_mₑ": 3.5, "hole_masses_by_direction_mₑ": {"in the ab plane": 4.0, "along c": 2.8}, "hole_density_of_states_mass_mₑ": 11, "effective_density_of_valence_states_at_300_K_per_cm3": 8.8e+20, "valence_top_at": "near k = (0.29, 0.29, 0.5)", "distance_to_the_next_valence_band_eV": 0.08}, "structure": {"cell": {"a": 4.224, "c": 6.039}, "sites": [["Ba", "1a", 0, 0, 0], ["Sr", "1d", 0.5, 0.5, 0.5], ["F", "4i", 0, 0.5, 0.2649]], "relaxed_in": "r²SCAN", "starting_structure": "a calculated one from the Open Quantum Materials Database"}, "ground_state": {"method": "r²SCAN", "program": "dft", "energy_above_hull_meV_per_atom": 17, "magnetic_order": "none"}, "notes_on_the_results": {"notes": ["HSE06 puts the valence top at X, so the holes' masses may differ from these."]}, "run_times": {"this_property": ["r²SCAN single point with band energies, 6 runs (6 atoms, 96 k-points): from 5 s (bands at 1 k-point) to 13 s (bands at 320 k-points) on 4 vCPUs (AMD EPYC), summing to 60 s.", "BoltzTraP2, band interpolation and Boltzmann transport (6 atoms, 8 bands, 565 irreducible k-points): 11 s on 4 vCPUs (AMD EPYC).", "Together these used 4.7 vCPU-minutes."]}}